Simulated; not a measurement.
{"formula": "LaInS3", "space_group": "Pnma", "property": "point defect", "of": {"defect": "interstitial In"}, "method": {"name": "HSE06 supercell at one k-point, with the atoms held where r²SCAN left them after a search in PBEsol, and corrected for its size", "program": "VASP 6.6.1, with our DFT code for the band gap and the permittivities, and pydefect 0.10.1 for the correction"}, "notes": ["Charges from +3 to +1 were calculated, in a supercell of 80 atoms whose images lie 11.4 Å apart. There, at one mean-value k-point, away from Γ, VASP relaxed eight defect structures with PBEsol, and then, with r²SCAN, the best at each charge that the defect held. A relaxation stops, often at its first step in the second functional, once it is predicted to gain under 4 meV more in the first or 8 meV in the second, and that gain is counted. One that runs out of steps may have up to 50 meV left. The size correction (after Kumagai and Oba) uses a static permittivity of 24 to 25 by axis.", "Only its likeliest places were calculated, so a lower one may have been missed. Only the nearest neighbours are listed, so longer bonds may be left out.", "The remaining notes are on the crystal's structure and ground state.", "The gap in r²SCAN is typically 20 to 30% too narrow, by our tests."], "caution": "Some of these results are doubtful; see the notes after them.", "values": {"host_band_gap_eV": 1.79, "stable_charges": null, "transition_levels": [{"charges": "+3/+1", "above_valence_band_eV": null, "below_conduction_band_eV": null}, {"charges": "+1/0", "above_valence_band_eV": null, "below_conduction_band_eV": null}]}, "structure": {"cell": {"a": 8.061, "b": 4.034, "c": 13.656}, "sites": [["La", "4c", 0.0942, 0.25, 0.1692], ["In", "4c", 0.3387, 0.25, 0.9414], ["S", "4c", 0.1824, 0.25, 0.783], ["S", "4c", 0.3491, 0.25, 0.5118], ["S", "4c", 0.4756, 0.25, 0.1151]], "relaxed_in": "r²SCAN", "starting_structure": "a calculated one from the Open Quantum Materials Database"}, "ground_state": {"method": "r²SCAN", "program": "our DFT code", "energy_above_hull_meV_per_atom": 20, "magnetic_order": "none"}, "notes_on_the_results": {"notes": ["VASP then ran HSE06 on two of the defect's structures and on the perfect cell, with the atoms held. Those are the states that were stable in r²SCAN or might become so, and the hybrid hasn't tested any other charge. The valence-band top is the perfect cell's highest level, moved by r²SCAN's step from its k-point to the true top, and the gap of 1.8 eV is HSE06's by our DFT code.", "The study in r²SCAN has these doubts. No charge more negative than +1 was calculated. The defect may rearrange again to take more carriers, so which of those are stable isn't known. The hybrid ran only on its structures, so a level beside a charge of 0 isn't settled here either.", "As the Fermi level rises through the gap, the defect's charge seems to go from +3 to +1, then 0. (+3/+1) isn't settled: at a charge of +2, the search for a trapped electron found only one that has at most a quarter of its orbital on any one atom, and whose depth this method can't give. Such a carrier can still be a small polaron that one atom shares with its neighbours. By r²SCAN or r²SCAN+rVV10, with the self-interaction taken out, most that we examined had over two thirds of their orbital on seven atoms. Whatever that state's energy, the charges +3 and +1 cross 1.12 eV above the valence-band top and 0.67 eV below the conduction-band bottom. The charge of +1 may not be stable at all, since the state at a charge of +2 may lie lower. (+1/0) isn't settled: at a charge of 0, its electron might trap itself in so polar a crystal, and no distortion that would trap it was calculated. It isn't known whether the defect can turn negative.", "Counting from the valence-band top, the study from r²SCAN's energies, in the same gap, has (+3/+1) unsettled at 1.11 eV; (+1/0) not settled. Not all of that study's levels are settled.", "At a charge of +3, it has 5 S at 2.40 to 2.82 Å, and one In atom has moved 1.0 Å away from it. At a charge of +1, it has 4 S at 2.49 to 2.56 Å and 1 In at 2.60 Å, and one In atom has moved 0.7 Å away from it.", "Much of the conduction-band bottom lies on La, whose 4f levels r²SCAN misplaces, so the defect's levels are less sure than usual."], "on_the_method": {"known_error": "This sort of defect wasn't checked systematically, but donors' levels deeper than 0.1 eV were 0.3 eV from measured ones on average, and anion vacancies' 0.5 eV."}}, "run_times": {"this_property": ["Our DFT code, r²SCAN single point (20 atoms, 24 k-points): 8 s on 4 vCPUs (AMD EPYC 9R45).", "Our DFT code, HSE06 single point with band energies (20 atoms, 32 k-points, bands at 2 k-points): 3.7 min on 32 vCPUs (Intel Xeon).", "Our DFT code, r²SCAN single point with band energies (20 atoms, 48 k-points, bands at 4 k-points): 32 s on 4 vCPUs (Intel Xeon Platinum 8488C).", "Our DFT code, r²SCAN DFPT Γ-point phonons, permittivity and Born charges with their ground state (20 atoms, 36 k-points, further k-points of its own for the field's response): 98 s on 16 vCPUs (AMD EPYC).", "pydefect, finite-size charge corrections, 18 runs: 2 to 6 s each on 4 vCPUs, summing to 50 s.", "Its runs, timed or not, include those on the perfect crystal, and the semilocal search for the defect's structures."]}}